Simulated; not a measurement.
{"formula": "Cu4AgSb", "space_group": "F-43m", "property": "Bader charges", "method": {"name": "r²SCAN, with Bader's analysis of the density", "program": "our DFT code", "known_error": "In our tests on over 100 crystals, our DFT code's and VASP's mean charges of an element differed by 0.01 e in the median, and by about 0.3 e at most, in perchlorates, where our DFT code's match a calculation with all the electrons."}, "notes": ["A Bader charge is not an oxidation state: in a salt it's usually smaller, and in an alloy it also counts how the atoms share the space.", "Our own script averages the atoms' charges, and gives any maximum of the density on a bond between two like atoms of a non-metal or metalloid to those atoms.", "Electrons between the atoms, as in an electride, count as an atom's unless the density has a maximum there.", "The values leave out spin–orbit coupling."], "structure": {"cell": {"a": 7.013}, "sites": [["Cu", "16e", 0.6255, 0.6255, 0.6255], ["Ag", "4a", 0, 0, 0], ["Sb", "4c", 0.25, 0.25, 0.25]], "relaxed_in": "r²SCAN", "starting_structure": "a calculated one from the Alexandria database"}, "values": {"mean_charges_e": {"Cu": -0.04, "Ag": 0.05, "Sb": 0.1}, "mean_basin_volumes_Å3": {"Cu": 12.2, "Ag": 16.6, "Sb": 20.8}}, "ground_state": {"method": "r²SCAN", "program": "our DFT code", "energy_above_hull_meV_per_atom": 74, "magnetic_order": "none"}, "run_times": {"this_property": ["Our DFT code, r²SCAN single point with Bader charges (6 atoms, 1,024 k-points): 10 s on 4 vCPUs (AMD EPYC)."]}}